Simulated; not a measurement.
{"formula": "BaPt4In6", "space_group": "I-42m", "property": "relaxed structure and formation energy", "method": {"name": "r²SCAN", "program": "our DFT code", "known_error": "On alloys and other crystals with few anions or none in our tests, it missed measured formation enthalpies by 0.05 eV per atom and volumes by 1.5% on average. Its competing phases and elements may have used any of our builds. Put on one zero, their energies agreed within 0.13 meV per atom in nine of ten, but about one magnetic run in fifty ended in another state."}, "notes": ["A learned potential took the relaxation's first steps, and DFT finished it. No distortion of lower symmetry was looked for, except any that an order of spins or orbitals brings, so the crystal may be unstable against one.", "The values with spin–orbit coupling rest on a further run, with no atom moved. All the others leave it out. In our tests on six compounds, our DFT code and VASP differed by 0.01 eV per atom on average in the coupling's effect on the formation energy.", "The hull is built from a list of measured and predicted phases of these elements, in the same method. Most of those were relaxed by a learned potential and then loosely by DFT, which in a few left the potential's cell as it was.", "In our tests the cohesive energies of 22 transition metals missed by 0.4 eV per atom on average, and a compound carries its elements' errors in proportion.", "The states at the Fermi level are averaged over about 0.1 eV.", "A label such as In1 counts that element's sites, in the structure's order.", "The formation energy is relative to bcc Ba, fcc Pt and tetragonal In."], "caution": "Some of these results are doubtful; see the notes after them.", "structure": {"cell": {"a": 7.112, "c": 9.999}, "sites": [["Ba", "2a", 0, 0, 0], ["Pt", "8i", 0.1724, 0.1724, 0.4204], ["In", "4c", 0, 0.5, 0], ["In", "8i", 0.1766, 0.1766, 0.7025]], "relaxed_in": "r²SCAN", "before_relaxation": {"source": "a calculated one from the Alexandria database", "space_group": "I-42m", "cell": {"a": 7.172, "c": 10.096}, "sites": [["Ba", "2a", 0, 0, 0], ["Pt", "8i", 0.1722, 0.1722, 0.421], ["In", "4c", 0, 0.5, 0], ["In", "8i", 0.1775, 0.1775, 0.703]]}}, "values": {"formation_energy_eV_per_atom": -0.678, "energy_above_hull_meV_per_atom": 25, "cohesive_energy_eV_per_atom": 4.24, "band_gap_eV": 0.0, "states_at_fermi_level_per_eV_per_atom": 0.35, "unenhanced_sommerfeld_coefficient_mJ_per_K2_per_mol_of_atoms": 0.82, "density_g_per_cm3": 10.55, "volume_Å3_per_atom": 22.99, "magnetic_order": "none", "formation_energy_with_spin_orbit_eV_per_atom": -0.658, "band_gap_with_spin_orbit_eV": 0.0, "states_at_fermi_level_with_spin_orbit_per_eV_per_atom": 0.36, "dimensions_of_bonding": 3, "is_polar": false, "nearest_neighbours_Å": {"Pt–In": 2.66, "Ba–Pt": 3.39}, "neighbours": {"Ba": "4 Pt at 3.39 Å and 12 In (4 at 3.47, 4 at 3.56 and 4 at 3.83 Å)", "Pt": "6 In at 2.66 to 2.82 Å, 2 Pt at 2.92 Å and 1 Ba at 3.39 Å", "In1": "4 Pt at 2.75 Å, 4 In at 3.31 Å and 2 Ba at 3.56 Å", "In2": "4 Pt (1 at 2.66, 2 at 2.77 and 1 at 2.82 Å), 3 In (2 at 3.31 and 1 at 3.55 Å) and 2 Ba at 3.47 and 3.83 Å [4 more In at 3.83 Å]"}, "lowest_mixture_of_other_formulas": [{"formula": "Ba4Pt9In13", "space_group": "P-6m2", "share_of_atoms": 0.591, "formation_energy_eV_per_atom": -0.765, "structure_is_by_analogy": true}, {"formula": "PtIn2", "space_group": "Fm-3m", "share_of_atoms": 0.273, "formation_energy_eV_per_atom": -0.608, "structure_is_from": "the Materials Project"}, {"formula": "PtIn", "space_group": "P6_3/mmc", "share_of_atoms": 0.136, "formation_energy_eV_per_atom": -0.626, "structure_is_from": "OQMD"}], "energy_above_that_mixture_meV_per_atom": 25}, "notes_on_the_results": {"notes": ["Another structure of this formula, one from Alexandria in space group P-6m2, lies 25 meV per atom below the crystal. That structure has a formation energy of −0.703 eV per atom and 21.5 Å³ per atom, and is listed with 11 atoms in its primitive cell. On its own mesh of k-points, that structure's gap is zero in r²SCAN.", "No lower state came from starting with parallel spins."]}, "run_times": {"relaxation_and_ground_state": ["The learned potential PET-MAD, first guess at the structure, which DFT may not use (11 atoms): 17 s on 4 vCPUs (AMD EPYC).", "Our DFT code, r²SCAN single point, 5 runs (11 atoms): from 26 s (5×5×5 k-mesh, light settings) to 76 s (5×5×5 k-mesh, spin-polarised, light settings) on 4 vCPUs (Intel Xeon), summing to 3.4 min.", "Our DFT code, r²SCAN relaxation (11 atoms, 144 k-points, 5 steps): 13 s on 16 vCPUs (Intel Xeon).", "Our DFT code, r²SCAN single point with band energies (11 atoms, 192 k-points, bands at 106 k-points): 41 s on 16 vCPUs (Intel Xeon).", "Our DFT code, r²SCAN single point with density of states (11 atoms, 75 k-points, 600-point k-mesh for the density of states): 36 s on 4 vCPUs (Intel Xeon).", "Our DFT code, r²SCAN+SOC single point with density of states (11 atoms, 75 k-points, 600-point k-mesh for the density of states): 64 s on 16 vCPUs (Intel Xeon).", "Together these used 48 vCPU-minutes."]}}